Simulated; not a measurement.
{"formula": "ICl", "space_group": "P2_1/c", "property": "relaxed structure and ground state", "method": {"name": "r²SCAN0", "program": "dft", "in_general": "The crystal is relaxed with density functional theory in a plane-wave PAW code, using r²SCAN0, a hybrid of r²SCAN with a quarter of exact exchange, with spin. DFT starts from a learned potential's guess (PET-MAD or PET-OMat) where that lies near the starting structure, and from the starting structure too where the guess goes far. A few collinear magnetic orders are tried wherever a moment survives, and the relaxation keeps the starting symmetry unless such an order lowers it. All this is at 0 K, for perfectly ordered crystals, without zero-point energy, spin–orbit coupling, a Hubbard U or long-range dispersion forces. Here r²SCAN relaxes each crystal first and searches its magnetic orders. r²SCAN0 then relaxes it again on a coarser k-mesh, and its energy is corrected to the usual mesh by the change that r²SCAN shows between the two. In HSE06, where we tested it, that leaves an error of about 2 meV per atom in an insulator, and up to 20 in a metal. Where both functionals give a crystal no moments and a gap of over 0.15 eV, and r²SCAN shows that the coarser mesh displaces its structure, that is corrected in the same way.", "caveats": ["Here k is in the reciprocal axes of the conventional cell. r²SCAN0 is meant for wide gaps. In our tests, those that it put under 5 eV were 0.8 eV too wide on average."]}, "values": {"volume_Å3_per_atom": 37.52, "density_g_per_cm3": 3.59, "formation_energy_eV_per_atom": -0.159, "band_gap_eV": 3.83, "least_direct_gap_eV": 3.94, "magnetic_order": "none"}, "structure": {"cell": {"a": 12.752, "b": 4.41, "c": 11.765, "beta": 114.87}, "sites": [["I", "4e", 0.1788, 0.1455, 0.1021], ["I", "4e", 0.2862, 0.5904, 0.8608], ["Cl", "4e", 0.0924, 0.1568, 0.3844], ["Cl", "4e", 0.4475, 0.7101, 0.3386]], "relaxed_in": "r²SCAN0", "starting_structure": "a measured one from the Crystallography Open Database", "before_relaxation": {"space_group": "P2_1/c", "cell": {"a": 12.357, "b": 4.38, "c": 11.9, "beta": 117.45}, "sites": [["I", "4e", 0.179, 0.134, 0.091], ["I", "4e", 0.297, 0.632, 0.861], ["Cl", "4e", 0.084, 0.152, 0.378], ["Cl", "4e", 0.462, 0.642, 0.342]]}}, "measured": ["Measured at an unlisted temperature: a = 12.357 Å, b = 4.380 Å, c = 11.900 Å and β = 117.45° (Wyckoff, Crystal Structures, volume 1, 1963; COD 9008992). The relaxed volume is 5.0% larger. In the measured cell, the relaxed fractional coordinates put the farthest atom 0.34 Å from its measured place."], "notes_on_the_results": {"notes": ["Relaxed ICl: space group P2_1/c, 16 atoms in the primitive cell, 37.52 Å³ per atom, 3.59 g/cm³", "Neighbours: I1 has 1 Cl at 2.48 Å and 1 I at 2.95 Å (Cl–I–I 179°). I2 has 2 Cl at 2.35 and 2.82 Å and 1 I at 2.95 Å. Cl1 has 2 I at 2.48 and 2.82 Å (102° apart). Cl2 has 1 I at 2.35 Å.", "The strongest bonds, judged by their lengths, form chains, and the shortest contact between those is Cl–Cl at 3.65 Å.", "DFT ends in this structure both from the starting structure and from a learned potential's guess. Those two relaxations were in r²SCAN, from whose result r²SCAN0 went on.", "Formation energy: −0.159 eV per atom, from solid I₂ (space group Cmce) and Cl₂ molecules.", "Magnetism: no moments.", "r²SCAN had relaxed the crystal to 37.33 Å³ per atom.", "Band gap (r²SCAN0): 3.83 eV, indirect, from the zone-boundary point k = (0.5, 0, 0) to a point near k = (0.42, 0, −0.54). At their nearest, the two edges' k-points lie 0.25 Å⁻¹ apart. The least direct gap is 3.94 eV, at a point near k = (0.58, 0.03, −0.33). On this structure r²SCAN's gap is 2.16 eV, and its least direct gap is 2.26 eV. Here k is in the reciprocal axes of the conventional cell. r²SCAN0 is meant for wide gaps. In our tests, those that it put under 5 eV were 0.8 eV too wide on average."]}, "run_times": {"this_calculation": ["r²SCAN single point, 3 runs (16 atoms): from 6 s (15 k-points) to 17 s (24 k-points, spin-polarised) on 4 vCPUs (AMD EPYC), summing to 38 s.", "r²SCAN single point (16 atoms, 72 k-points): 8 s on 16 vCPUs (AMD EPYC).", "r²SCAN relaxation, 4 runs (16 atoms): from 8 s (15 k-points, 6 steps) to 20 s (18 k-points, 12 steps) on 16 vCPUs (AMD EPYC), summing to 56 s.", "r²SCAN0 relaxation (16 atoms, 15 k-points, 9 steps): 2.3 min on 16 vCPUs (AMD EPYC).", "r²SCAN single point with band energies, 2 runs (16 atoms, 18 k-points): 7 s (bands at 23 k-points) and 16 s (bands at 62 k-points) on 16 vCPUs (AMD EPYC).", "r²SCAN single point with band energies (16 atoms, 18 k-points, bands at 11 k-points): 10 s on 4 vCPUs (AMD EPYC).", "r²SCAN0 single point with band energies (16 atoms, 18 k-points, bands at 3 k-points): 43 s on 32 vCPUs (AMD EPYC).", "Together these used 86 vCPU-minutes."]}}